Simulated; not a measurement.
{"formula": "ScMnCoSi2", "space_group": "I-4m2", "property": "Bader charges", "method": {"name": "r²SCAN, with Bader's analysis of the density", "program": "our DFT code", "known_error": "In our tests on over 100 crystals, our DFT code's and VASP's mean charges of an element differed by 0.01 e in the median, and by about 0.3 e at most, in perchlorates, where our DFT code's match a calculation with all the electrons."}, "notes": ["A Bader charge is not an oxidation state: in a salt it's usually smaller, and in an alloy it also counts how the atoms share the space.", "Our own script averages the atoms' charges, and gives any maximum of the density on a bond between two like atoms of a non-metal or metalloid to those atoms.", "Electrons between the atoms, as in an electride, count as an atom's unless the density has a maximum there.", "The remaining notes are on the crystal's structure and ground state.", "r²SCAN puts the magnetic metals Cr, Fe and Co too low in energy beside many of their compounds, so one that has been made can seem unstable, most of all where that element is among its competing phases.", "r²SCAN can give a metal moments that are too large, or that the real one lacks, and can choose the wrong order."], "values": {"mean_charges_e": {"Sc": 1.6, "Mn": 0.29, "Co": -0.47, "Si": -0.71}, "mean_basin_volumes_Å3": {"Sc": 10.9, "Mn": 12.1, "Co": 13.8, "Si": 17.2}}, "structure": {"cell": {"a": 3.745, "c": 10.166}, "sites": [["Sc", "2a", 0, 0, 0], ["Mn", "2c", 0, 0.5, 0.25], ["Co", "2d", 0, 0.5, 0.75], ["Si", "4e", 0, 0, 0.3862]], "relaxed_in": "r²SCAN", "starting_structure": "a calculated one from the Open Quantum Materials Database"}, "ground_state": {"method": "r²SCAN", "program": "our DFT code", "energy_above_hull_meV_per_atom": 26, "magnetic_order": "ferromagnetic"}, "run_times": {"this_property": ["Our DFT code, r²SCAN single point with Bader charges (5 atoms, 2,304 k-points, spin-polarised): 1.9 min on 4 vCPUs (AMD EPYC)."]}}